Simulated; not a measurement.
{"formula": "Cs3Cu2MnBr8", "space_group": "P-3m1", "property": "magnetic ground state among collinear orders", "method": {"name": "r²SCAN+U+rVV10 (U = 1.7 eV on Mn)", "program": "dft", "known_error": "On oxides and halides with a U in our tests, it told rightly whether a magnet has a net moment or is an antiferromagnet in 158 of 184, missed measured ordered moments by 0.3 μB on average, and gave an order to 10 of 11 that really have none. Its competing phases and elements may have used any of our builds. Put on one zero, their energies agreed within 0.13 meV per atom in nine of ten, but about one magnetic run in fifty ended in another state."}, "notes": ["The moments are spins alone, and a site's is that within a sphere whose radius is about 0.4 of its atom's shortest bond.", "A label such as Br1 counts that element's sites, in the structure's order.", "The polarisation is averaged over about 0.1 eV.", "r²SCAN binds monovalent Cu in halides too weakly against divalent Cu and the metal, by 0.3 to 0.5 eV for each Cu atom in our tests against measurement. So it makes the real CuCl, CuBr and CuI unstable, and halides with less Cu too stable."], "caution": "Some of these results are doubtful; see the notes after them.", "values": {"magnetic_order": "ferrimagnetic", "kind_of_order_is_decided_in_this_method": false, "net_moment_μB_per_formula_unit": 4.0, "magnetisation_T": 0.1, "site_moments_μB": {"Cu": -0.26, "Mn": 4.47, "Br1": -0.03}, "spin_polarisation_at_fermi_level_percent": 100, "whole_band_gap_of_the_insulating_spin_eV": 3.44, "list_of_orders": [{"order": "parallel spins on Mn with Cu opposed", "energy_meV_per_magnetic_atom": 0}, {"order": "spins opposed in none of the Mn–Mn pairs at 7.44 Å and all at 9.77 Å", "energy_meV_per_magnetic_atom": 0.3}, {"order": "spins opposed in 2/3 of the Mn–Mn pairs at 7.44 Å and all at 9.77 Å", "energy_meV_per_magnetic_atom": 71}, {"order": "spins opposed in 2/3 of the Mn–Mn pairs at 7.44 Å and none at 9.77 Å", "energy_meV_per_magnetic_atom": 72}]}, "structure": {"cell": {"a": 7.435, "c": 9.774}, "sites": [["Cs", "1a", 0, 0, 0], ["Cs", "2d", "1/3", "2/3", 0.3643], ["Cu", "2d", "1/3", "2/3", 0.7797], ["Mn", "1b", 0, 0, 0.5], ["Br", "2d", "1/3", "2/3", 1.0145], ["Br", "6i", 0.1628, 0.8372, 0.6677]], "relaxed_in": "r²SCAN+U+rVV10 (U = 1.7 eV on Mn)", "starting_structure": "a calculated one from the Alexandria database"}, "ground_state": {"method": "r²SCAN+U+rVV10", "program": "dft", "energy_above_hull_meV_per_atom": 49}, "notes_on_the_results": {"notes": ["By their coarse meshes of k-points, the list's energies can be several meV off.", "The magnetic order is undecided, since the lowest states are too close to rank with confidence. One of them has opposed spins and no net moment, and the values are for another. The pairs that Br bridges at over 140° are Cu–Br–Mn at 5.09 Å (168°), all opposed.", "This is the lowest state found from 11 collinear starts. The list's distances and energies, per Mn, are from rougher runs with fewer k-points, on the structure relaxed from parallel spins. With the full k-points, and relaxed only where that promised a gain, the best other state whose large spins aren't parallel lies 0.3 meV per Mn higher.", "The Mn ions lie on a symmetry axis and, by a rough count from the net moment, may have their d level partly filled. Uniform strains that split it led to no clearly lower state, but no run started from a Jahn–Teller distortion that alternates from ion to ion. So r²SCAN+U+rVV10 could have missed a gap that needs such a distortion, or an order of the orbitals or charges.", "The electrons with a U may settle in several states, and this is the lowest that a search found in this cell.", "The ground state's Fermi level lies about 0.1 eV below a gap of about 2.5 eV, with 1 hole between them for every 14 atoms. It is a half-metal, with its gap in the minority spin.", "The crystal comes out as a metal with its U, which suits insulators: a U favours moments, and an order of charges or orbitals that would open a gap can be missed."]}}